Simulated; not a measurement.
{"material": "amorphous SiO₂/largely crystalline HfO₂ with an oxide layer of 75% Pb and 25% Cs", "family": "dipole layers between amorphous silica and largely crystalline hafnia", "design": {"dopant": "Cs", "codopant": "Pb", "share": 75}, "added_cations_1e14_per_cm2": {"Cs": 1.81, "Pb": 5.44}, "method": "Learned potentials made this structure. NEP89 quenched the two films, and PET-MAD relaxed them, and then, with every mass set to 25 u, melted the middle of the stack at 5000 K, held it at 3200 K for 4.5 ps, cooled it to 1400 K in 9 ps and then to 100 K, and relaxed it. r²SCAN at 500 eV (PAW, Γ point, dipole correction) then relaxed it for up to 12 steps, towards 0.12 eV/Å. Atoms tagged 0 stayed where the potentials put them, and those tagged 2 moved as one body. The undoped stacks' and crystalline oxides' values were calculated beforehand in the DFT code, with the same PAW files. A threshold shift is the vacuum step of a blank, which is the same stack with a layer of HfO₂, less this stack's.", "check_against_measurements": "This method missed its check: for six elements, differences between mean shifts were 0.32 V off, where 0.25 was allowed and predicting no change gives 0.44. That supports a large change's direction, and not its size. The other quantities are unchecked. No measured shift was compared for Cs. No measured shift was compared for Pb.", "limits": "There is no silicon channel, gate metal or fixed charge, and the layer was put at the interface by hand. The potentials have no explicit long-range electrostatics. PET-MAD's energies favour large dipoles more than r²SCAN's do, so it probably exaggerates differences between layers. The slab's free faces can set its gap. The melt's height is fixed by an assumed volume for each oxide, which the added thickness mostly repeats.", "note": "This is one small glass. Its step scatters from glass to glass by 0.6 to 1.2 V, depending on the layer, so only the mean of many is a prediction. A state's shares are as the DFT code divides it among the atoms, and another division would give other shares.", "zero_of_the_shifts": "The blank only adds HfO₂ to HfO₂, which should shift nothing, yet its vacuum step lies 0.26 ± 0.05 V from that of the stack with no layer, for an unknown cause. So the zero of these shifts is unsure by about that much, and those from the blank were mostly more negative than the measured ones.", "threshold_shift_of_all_cells_V": {"mean": -1.32, "standard_error": 0.08, "cells": 127, "mean_from_the_stack_with_no_layer": -1.052}, "r2SCAN": {"vacuum_step_hafnia_less_silica_eV": -1.023, "slab_gap_eV": 3.316, "highest_filled_state_shares": {"O": 0.93, "Si": 0.03, "Hf": 0.0, "Pb": 0.03, "Cs": 0.0}, "lowest_empty_state_shares": {"O": 0.33, "Si": 0.01, "Hf": 0.01, "Pb": 0.63, "Cs": 0.01}, "threshold_shift_V": 0.107, "largest_force_left_eV_per_angstrom": 0.062, "dopants": {"Cs": {"effective_coordination_number": 6.46, "oxygen_bond_angstrom": 3.116, "share_of_its_oxygens_on_Si": 0.43, "share_of_its_oxygens_on_Hf": 0.57}, "Pb": {"effective_coordination_number": 2.91, "oxygen_bond_angstrom": 2.242, "share_of_its_oxygens_on_Si": 0.21, "share_of_its_oxygens_on_Hf": 0.79}}, "Si_O_Si_bridges": 47, "oxygens_on_one_Si": 3, "O_O_bonds": 0}, "structure_from_the_learned_potentials": {"cell_angstrom": [10.5, 10.5, 30.0], "elements": "O O O O O O O O O O Si O O Si O Si O Si Si Si O O Si O Si Si O O O O O O O O O Si Si Si Si O O O O Si Si Si Si O O O O O O Si O Si Si Si O Si Si O O O Si O O O O O O O O O Hf O O Hf O O O O Hf Hf O Hf Hf O O O O O O O Hf Hf Hf O O O Hf O O O O Hf O O O O O Hf Hf O O O O Hf O O O Hf Hf O O Hf Hf O O O Hf O Hf O O Hf Hf O Hf O Hf O O O O O O O Pb Pb Pb Cs O Cs Pb O Pb Pb O", "tags": "111111010110011001101100110001111110100000001100101011010100010101000000212212122222111121121111122112211112221212222211212122112222211111212211111111111111111", "positions_angstrom": [[1.995, 5.756, 12.39], [4.535, 6.64, 12.806], [9.694, 10.411, 10.899], [1.508, 0.402, 9.786], [9.82, 4.35, 10.792], [0.072, 4.018, 13.221], [4.453, 9.65, 6.776], [10.211, 0.522, 13.606], [8.537, 1.467, 6.327], [8.858, 6.853, 10.853], [3.569, 5.538, 12.002], [7.376, 3.233, 5.014], [0.946, 4.693, 7.016], [3.754, 2.394, 12.42], [5.829, 0.059, 10.577], [6.876, 3.673, 8.937], [5.668, 2.308, 6.539], [5.949, 0.164, 12.195], [1.828, 1.967, 10.167], [7.638, 4.477, 6.055], [7.444, 4.77, 9.962], [6.966, 2.125, 9.427], [7.037, 1.801, 5.799], [3.736, 7.984, 8.835], [10.058, 3.17, 11.898], [10.469, 10.325, 9.52], [4.227, 7.091, 6.428], [0.634, 2.072, 6.607], [2.06, 8.692, 6.909], [9.126, 8.957, 12.688], [4.027, 4.033, 12.48], [3.87, 5.832, 10.415], [7.441, 0.264, 12.735], [0.862, 2.34, 11.387], [9.917, 6.542, 13.195], [10.15, 5.696, 7.04], [8.789, 7.446, 12.389], [1.544, 3.213, 7.345], [5.978, 0.838, 9.186], [6.539, 0.26, 5.422], [0.088, 8.867, 8.741], [5.784, 6.479, 8.404], [7.687, 3.846, 7.553], [4.573, 2.698, 7.665], [5.732, 7.682, 12.304], [4.755, 6.946, 9.579], [0.469, 8.68, 7.159], [9.09, 5.178, 5.914], [5.689, 7.653, 10.688], [5.279, 3.87, 8.58], [5.356, 9.214, 12.759], [10.352, 9.984, 6.384], [3.286, 2.084, 10.87], [9.067, 0.276, 12.421], [9.738, 0.863, 8.514], [0.691, 5.527, 13.424], [5.798, 6.813, 6.797], [8.934, 5.463, 10.026], [4.536, 1.378, 8.621], [9.944, 0.983, 6.914], [3.575, 8.362, 7.246], [7.188, 7.179, 12.85], [6.461, 5.6, 5.968], [2.69, 1.904, 13.523], [6.073, 9.755, 6.639], [5.096, 1.474, 12.667], [9.519, 5.755, 8.533], [6.605, 8.215, 6.487], [3.15, 3.108, 7.004], [6.627, 10.364, 8.054], [1.504, 2.949, 8.933], [10.481, 7.232, 6.642], [4.653, 1.292, 23.169], [1.277, 5.073, 19.301], [1.151, 8.013, 24.558], [1.148, 9.267, 22.975], [6.638, 6.436, 17.573], [6.399, 5.428, 23.458], [1.282, 10.327, 19.33], [1.153, 6.541, 23.17], [6.399, 4.053, 24.928], [8.147, 9.269, 22.975], [9.9, 5.43, 23.458], [4.652, 2.761, 24.56], [2.934, 10.436, 21.311], [1.209, 3.733, 20.835], [10.05, 1.132, 19.443], [9.897, 5.135, 21.278], [8.15, 6.544, 23.168], [4.571, 5.191, 19.336], [2.945, 2.622, 20.991], [1.154, 4.015, 22.978], [2.934, 7.882, 21.005], [6.319, 7.858, 21.128], [2.884, 6.44, 19.543], [1.276, 9.134, 20.896], [2.887, 1.166, 19.484], [2.902, 1.614, 24.986], [2.9, 4.054, 24.936], [1.173, 2.351, 19.186], [8.161, 3.603, 20.866], [9.896, 1.615, 24.985], [2.902, 6.865, 24.986], [6.421, 5.129, 21.26], [6.33, 2.615, 21.034], [6.386, 6.409, 19.571], [9.7, 0.825, 17.544], [6.4, 9.305, 24.934], [8.151, 1.297, 23.16], [4.65, 6.543, 23.167], [6.328, 0.987, 17.412], [9.898, 0.179, 23.459], [4.644, 3.803, 20.821], [6.399, 6.862, 24.985], [9.9, 6.865, 24.984], [4.656, 9.268, 22.973], [4.648, 4.016, 22.977], [2.9, 0.179, 23.458], [4.613, 10.298, 19.359], [9.985, 2.588, 21.065], [1.149, 1.292, 23.175], [4.655, 8.989, 20.896], [4.652, 8.013, 24.558], [9.849, 10.125, 21.142], [2.901, 9.306, 24.927], [8.15, 2.763, 24.554], [6.379, 1.141, 19.538], [7.738, 10.011, 19.156], [8.15, 4.021, 22.972], [6.405, 1.612, 24.983], [8.15, 8.013, 24.559], [9.899, 4.056, 24.93], [6.403, 0.176, 23.458], [2.897, 5.157, 21.332], [8.144, 4.828, 19.219], [9.924, 6.118, 19.448], [7.98, 9.041, 20.862], [8.375, 7.376, 19.837], [1.15, 2.764, 24.562], [8.178, 2.088, 19.444], [2.901, 5.426, 23.463], [9.895, 9.306, 24.93], [0.694, 7.58, 19.848], [4.665, 2.414, 19.116], [2.581, 7.227, 17.659], [3.143, 0.805, 17.425], [8.938, 2.069, 12.111], [1.26, 5.714, 14.92], [8.076, 10.12, 16.875], [0.776, 7.439, 16.28], [4.213, 9.107, 17.42], [4.369, 5.784, 15.659], [6.384, 10.421, 21.305], [0.774, 2.546, 15.829], [4.658, 2.225, 16.797], [4.717, 7.688, 19.227], [8.04, 4.98, 16.907], [1.649, 10.5, 12.89], [9.841, 6.174, 17.416]]}, "structure_after_r2SCAN": {"cell_angstrom": [10.5, 10.5, 30.0], "elements": "O O O O O O O O O O Si O O Si O Si O Si Si Si O O Si O Si Si O O O O O O O O O Si Si Si Si O O O O Si Si Si Si O O O O O O Si O Si Si Si O Si Si O O O Si O O O O O O O O O Hf O O Hf O O O O Hf Hf O Hf Hf O O O O O O O Hf Hf Hf O O O Hf O O O O Hf O O O O O Hf Hf O O O O Hf O O O Hf Hf O O Hf Hf O O O Hf O Hf O O Hf Hf O Hf O Hf O O O O O O O Pb Pb Pb Cs O Cs Pb O Pb Pb O", "tags": "111111010110011001101100110001111110100000001100101011010100010101000000212212122222111121121111122112211112221212222211212122112222211111212211111111111111111", "positions_angstrom": [[1.98, 5.702, 12.299], [4.524, 6.603, 12.787], [9.708, 10.388, 10.885], [1.519, 0.386, 9.747], [9.808, 4.298, 10.726], [0.04, 3.98, 13.147], [4.453, 9.65, 6.776], [10.193, 0.501, 13.572], [8.537, 1.467, 6.327], [8.852, 6.836, 10.825], [3.568, 5.512, 11.956], [7.376, 3.233, 5.014], [0.946, 4.693, 7.016], [3.755, 2.372, 12.398], [5.83, 0.044, 10.569], [6.876, 3.673, 8.937], [5.668, 2.308, 6.539], [5.944, 0.137, 12.184], [1.832, 1.942, 10.147], [7.638, 4.477, 6.055], [7.43, 4.773, 9.962], [6.965, 2.124, 9.426], [7.037, 1.801, 5.799], [3.736, 7.984, 8.835], [10.039, 3.125, 11.837], [10.478, 10.321, 9.508], [4.227, 7.091, 6.428], [0.634, 2.072, 6.607], [2.06, 8.692, 6.909], [9.11, 8.934, 12.652], [4.035, 4.007, 12.439], [3.878, 5.815, 10.381], [7.434, 0.234, 12.729], [0.852, 2.29, 11.364], [9.911, 6.513, 13.138], [10.15, 5.696, 7.04], [8.776, 7.422, 12.357], [1.544, 3.213, 7.345], [5.978, 0.838, 9.186], [6.539, 0.26, 5.422], [0.088, 8.867, 8.741], [5.784, 6.479, 8.404], [7.687, 3.846, 7.553], [4.573, 2.698, 7.665], [5.718, 7.656, 12.302], [4.756, 6.946, 9.573], [0.469, 8.68, 7.159], [9.09, 5.178, 5.914], [5.677, 7.654, 10.688], [5.279, 3.87, 8.58], [5.348, 9.193, 12.764], [10.352, 9.984, 6.384], [3.284, 2.054, 10.857], [9.059, 0.243, 12.393], [9.738, 0.863, 8.514], [0.674, 5.48, 13.33], [5.798, 6.813, 6.797], [8.926, 5.445, 10.01], [4.536, 1.378, 8.621], [9.944, 0.983, 6.914], [3.575, 8.362, 7.246], [7.181, 7.158, 12.827], [6.461, 5.6, 5.968], [2.692, 1.905, 13.51], [6.073, 9.755, 6.639], [5.098, 1.454, 12.656], [9.519, 5.755, 8.533], [6.605, 8.215, 6.487], [3.15, 3.108, 7.004], [6.627, 10.364, 8.054], [1.504, 2.949, 8.933], [10.481, 7.232, 6.642], [4.371, 0.719, 22.744], [1.004, 4.537, 18.866], [0.868, 7.44, 24.134], [0.866, 8.694, 22.55], [6.381, 5.987, 17.186], [6.117, 4.856, 23.033], [0.99, 9.785, 18.894], [0.871, 5.969, 22.746], [6.117, 3.481, 24.503], [7.864, 8.696, 22.551], [9.618, 4.857, 23.033], [4.37, 2.189, 24.135], [2.656, 9.896, 20.875], [0.926, 3.185, 20.404], [9.752, 0.594, 19.023], [9.618, 4.572, 20.852], [7.868, 5.972, 22.743], [4.288, 4.666, 18.907], [2.666, 2.079, 20.558], [0.871, 3.443, 22.554], [2.659, 7.356, 20.604], [6.052, 7.334, 20.714], [2.6, 5.925, 19.164], [0.994, 8.604, 20.472], [2.604, 0.627, 19.047], [2.62, 1.041, 24.561], [2.618, 3.482, 24.512], [0.89, 1.814, 18.77], [7.876, 3.072, 20.436], [9.613, 1.042, 24.561], [2.62, 6.292, 24.561], [6.14, 4.584, 20.837], [6.047, 2.075, 20.611], [6.121, 5.897, 19.179], [9.448, 0.402, 17.104], [6.118, 8.732, 24.509], [7.868, 0.724, 22.735], [4.368, 5.971, 22.742], [6.074, 0.468, 17.002], [9.616, -0.394, 23.034], [4.362, 3.261, 20.384], [6.117, 6.29, 24.56], [9.618, 6.292, 24.559], [4.374, 8.695, 22.548], [4.365, 3.444, 22.552], [2.618, -0.394, 23.033], [4.342, 9.771, 18.921], [9.699, 2.034, 20.635], [0.867, 0.719, 22.75], [4.383, 8.461, 20.469], [4.37, 7.44, 24.133], [9.578, 9.591, 20.743], [2.618, 8.733, 24.502], [7.868, 2.19, 24.13], [6.112, 0.617, 19.109], [7.542, 9.523, 18.739], [7.868, 3.448, 22.548], [6.123, 1.039, 24.558], [7.867, 7.441, 24.134], [9.616, 3.484, 24.505], [6.12, -0.396, 23.033], [2.611, 4.611, 20.911], [7.86, 4.314, 18.794], [9.639, 5.578, 19.036], [7.712, 8.522, 20.439], [8.118, 6.851, 19.452], [0.868, 2.192, 24.138], [7.893, 1.593, 19.005], [2.619, 4.854, 23.038], [9.613, 8.734, 24.506], [0.409, 7.03, 19.468], [4.389, 1.886, 18.694], [2.292, 6.881, 17.363], [2.865, 0.298, 16.985], [8.915, 2.03, 12.062], [1.239, 5.653, 14.813], [7.848, 9.678, 16.407], [0.45, 7.246, 16.148], [3.984, 8.588, 16.985], [4.053, 5.236, 15.511], [6.106, 9.881, 20.872], [0.561, 2.492, 15.795], [4.411, 1.702, 16.355], [4.455, 7.163, 18.825], [7.751, 4.529, 16.468], [1.635, 10.491, 12.911], [9.567, 5.689, 17.014]]}, "run_times": ["melt and quench of 2 cells with the learned potential PET-MAD, 64 runs (159 atoms): 3,173 to 6,071 s each on 4 vCPUs (AMD EPYC).", "r²SCAN relaxation, 127 runs (159 atoms): 117 to 1,198 s each on 16 vCPUs (AMD EPYC, Intel Xeon).", "HSE06 single point, 4 runs (159 atoms): 474 to 796 s each on 16 vCPUs (AMD EPYC, Intel Xeon)."]}